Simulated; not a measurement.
{"formula": "Fe2RuRh9", "space_group": "P4/mmm", "property": "orbital make-up of the electronic states", "method": {"name": "r²SCAN, with Löwdin's projections of the states", "program": "our DFT code", "known_error": "In our tests on 61 crystals, our DFT code and VASP agreed within 0.05 eV on a centre and 1 point on a share nine times in ten, but another choice of orbitals often changes a share by 10 to 60% of itself, and typically moves a centre by 0.1 eV, or by 0.3 for an early metal's d and 0.7 for a metal's p."}, "notes": ["Our DFT code projects the states on free atoms' orbitals, made orthogonal by Löwdin's method, and our own script averages over energy, so counts and shares are approximate.", "A shell's centre is the mean energy of the middle 80% of its filled states, over all its element's atoms, and its marks are the means around their 10% and 90% points. Its count includes its share of the bonds, so a formally empty shell has one too.", "Energies are from the Fermi level, and states are counted down to −12 eV. A shell may have gaps between its marks, so its centre is a mean and needn't be a level. Weight in a distant band can pull a mark far out, and the centre too.", "Densities of states are of both spins, and are converged to about 5%, except beside narrow peaks and in dips. Those at the Fermi level are averaged over about 0.1 eV, so beside a steep edge they take in its tail.", "The rest of the states lies in shells that aren't named, such as most elements' outer s, or in no orbital, as between the atoms. Most metals' empty p shells aren't projected on, so their neighbours' counts and shares take in part of that weight.", "The remaining notes are on the crystal's structure and ground state.", "r²SCAN puts the magnetic metals Cr, Fe and Co too low in energy beside many of their compounds, so one that has been made can seem unstable, most of all where that element is among its competing phases.", "r²SCAN can give a metal moments that are too large, or that the real one lacks, and can choose the wrong order."], "structure": {"cell": {"a": 3.784, "c": 11.347}, "sites": [["Fe", "2g", 0, 0, 0.3378], ["Ru", "1a", 0, 0, 0], ["Rh", "1c", 0.5, 0.5, 0], ["Rh", "2e", 0, 0.5, 0.5], ["Rh", "2h", 0.5, 0.5, 0.3332], ["Rh", "4i", 0, 0.5, 0.1659]], "relaxed_in": "r²SCAN", "starting_structure": "a calculated one from the Alexandria database"}, "values": {"filled_shells": {"Fe 3d": {"electrons_per_atom": 6.4, "centre_eV": -3.73, "lower_mark_eV": -5.5, "upper_mark_eV": -1.1}, "Ru 4d": {"electrons_per_atom": 7.1, "centre_eV": -3.16, "lower_mark_eV": -5.7, "upper_mark_eV": -0.6}, "Rh 4d": {"electrons_per_atom": 8.2, "centre_eV": -3.03, "lower_mark_eV": -5.5, "upper_mark_eV": -0.7}}, "states_at_the_fermi_level_per_eV_per_atom": 0.91, "mean_states_per_eV_per_atom_in_ranges_from_the_fermi_level": {"−1.5 to 0 eV": 1.27, "−0.3 to 0 eV": 0.94, "0 to 0.3 eV": 0.96, "0 to 1.5 eV": 1.18}, "shares_at_the_fermi_level_percent": {"Rh 4d": 70, "Ru 4d": 13, "Fe 3d": 8, "the rest": 9}, "states_at_the_fermi_level_per_eV_per_atom_of_its_element": {"Fe 3d": 0.46, "Ru 4d": 1.37, "Rh 4d": 0.85}}, "ground_state": {"method": "r²SCAN", "program": "our DFT code", "energy_above_hull_meV_per_atom": 21, "magnetic_order": "antiferromagnetic"}, "notes_on_the_results": {"notes": ["Within 1.5 eV of the Fermi level the density of states, per eV and atom and averaged over about 0.1 eV, is highest (1.52) at −0.90 eV. Within 1.5 eV of the Fermi level it is lowest (0.77) at the upper end of that range."]}, "run_times": {"this_property": ["Our DFT code, r²SCAN single point with density of states (12 atoms, 243 k-points, 1,734-point k-mesh for the density of states, spin-polarised): 86 s on 16 vCPUs (AMD EPYC)."]}}